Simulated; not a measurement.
{"material": "β-Al₀.₇₅In₀.₅Ga₀.₇₅O₃/β-Al₀.₂₅In₀.₂₅Ga₁.₅O₃ on β-Ga₂O₃(001)", "family": "junctions of β-Ga₂O₃'s alloys", "design": {"substrate": "beta-Ga2O3", "face": "001", "first": "beta-Al0.75In0.5Ga0.75O3", "second": "beta-Al0.25In0.25Ga1.5O3"}, "junction": "β-Al₀.₇₅In₀.₅Ga₀.₇₅O₃/β-Al₀.₂₅In₀.₂₅Ga₁.₅O₃ on β-Ga₂O₃(001)", "structure": "β-gallia", "substrate": "β-Ga₂O₃", "face": "(001)", "method": {"program": "dft", "version": "0.2.0 for most permittivities and relaxations of superlattices", "settings": "PAW at 520 eV. Each layer is relaxed in r²SCAN as a strained bulk crystal. Its band edges are those of a dielectric-dependent hybrid, which is PBE0 with its share of exact exchange set once to the inverse of the layer's electronic permittivity in r²SCAN. r²SCAN adds the shifts from a finer k-mesh and from spin–orbit coupling. The potentials at the atoms of an r²SCAN superlattice line up the two layers, whose middles are held while the interfaces relax, and the barriers are the mean of its two interfaces'."}, "check_against_measurements": {"summary": "The barrier for electrons was compared with 10 measured junctions of β-(Al,Ga)₂O₃ on β-Ga₂O₃ (Bhuiyan et al., 2020, 2021 and 2023; Wakabayashi et al., 2018), each a valence offset from photoemission plus measured gaps, with up to 52% Al, which was rounded to eighths. Its mean error was 0.07 eV in a value and 0.12 eV in a change between two junctions, but nine of the ten come from one laboratory and are uncertain by 0.15 to 0.2 eV, and four are on (100), which isn't offered here since its calculated value depends by up to 0.2 eV on where the alloy's cell is cut. The barrier for holes, on which the type of alignment rests, failed its check, and the face's effect, alloys with In or more Al, other substrates and the gaps are unchecked.", "properties": {"barrier for electrons": {"bar": "met", "least_change_taken_as_resolved": "0.2 eV"}}, "failed": {"barrier for holes": "an error in a change of 0.133 eV, against a bar of 0.06 and 0.125 for predicting no change"}}, "warnings": "An alloy is one small ordered cell, the interfaces are undoped, and the atoms don't vibrate. Whether a layer could be grown, or would relax its strain, separate or take another structure, is untested.", "definitions": "The barrier for electrons is the second layer's conduction edge less the first's, and that for holes is the first's valence edge less the second's. Of the four methods, the last is the result, and the only one that the check against measurements speaks of. The substrate only sets the lattice in the plane. Strain is positive under tension, against a lattice that in an alloy is interpolated linearly between calculated ones.", "barriers_from_the_first_layer_into_the_second_eV": {"r²SCAN": {"electrons": -0.067, "holes": 0.196}, "HSE06": {"electrons": -0.019, "holes": 0.195}, "dielectric-dependent hybrid": {"electrons": -0.06, "holes": 0.106}, "that hybrid with spin–orbit coupling": {"electrons": -0.06, "holes": 0.107}}, "calculated_alignment": "between straddling and staggered, as one barrier is under 0.1 eV", "layers": [{"material": "β-Al₀.₇₅In₀.₅Ga₀.₇₅O₃", "is_an_ordered_model_of_an_alloy": true, "strains_along_the_cell_vectors_in_the_plane_percent": [-1.57, -1.46], "principal_strains_in_the_plane_percent": [-1.57, -1.46], "strain_along_the_growth_percent": 1.46, "mean_bonds_A": {"In–O": 2.13, "Al–O": 1.963, "Al–O in tetrahedra": 1.796, "Ga–O in tetrahedra": 1.834}, "electronic_permittivity_r2scan": 3.53, "share_of_exact_exchange": 0.283, "orbitals_of_the_edges_r2scan": {"valence": {"O 2s": 0.005, "O 2p": 0.97, "Al 3p": 0.011}, "conduction": {"O 2s": 0.274, "O 2p": 0.11, "In 5s": 0.237, "In 5p": 0.017, "Al 3s": 0.089, "Ga 4s": 0.261, "Ga 4p": 0.006}}, "gap_eV": {"r²SCAN": 2.868, "HSE06": 3.937, "dielectric-dependent hybrid": 4.989, "that hybrid with spin–orbit coupling": 4.99}, "structure_before_relaxing_A": {"symbols": ["O", "O", "O", "O", "O", "O", "O", "O", "O", "O", "O", "O", "In", "Al", "In", "Al", "Al", "Ga", "Ga", "Ga"], "cell": [[12.254, 0.0, 0.0], [0.0, 3.039, 0.0], [-1.319176, 0.0, 5.747378]], "positions": [[1.876801, 0.0, 0.632212], [8.003801, 1.5195, 0.632212], [5.738956, 0.0, 1.477076], [11.865956, 1.5195, 1.477076], [9.557578, 0.0, 2.511604], [3.430578, 1.5195, 2.511604], [1.377246, 0.0, 3.235774], [7.504246, 1.5195, 3.235774], [5.195868, 0.0, 4.270302], [-0.931132, 1.5195, 4.270302], [9.058023, 0.0, 5.115166], [2.931023, 1.5195, 5.115166], [7.673419, 0.0, 1.804677], [1.546419, 1.5195, 1.804677], [3.261405, 0.0, 3.942701], [9.388405, 1.5195, 3.942701], [10.880709, 0.0, 1.178212], [4.753709, 1.5195, 1.178212], [0.054115, 0.0, 4.569165], [6.181115, 1.5195, 4.569165]]}, "structure_after_relaxing_A": {"symbols": ["O", "O", "O", "O", "O", "O", "O", "O", "O", "O", "O", "O", "In", "Al", "In", "Al", "Al", "Ga", "Ga", "Ga"], "cell": [[12.254, 0.0, 0.0], [0.0, 3.039, 0.0], [-1.298709, 0.0, 5.778112]], "positions": [[1.706125, 0.0, 0.634232], [8.162455, 1.5195, 0.583426], [5.629499, 0.0, 1.453882], [11.808489, 1.5195, 1.432512], [9.77017, 0.0, 2.624426], [3.262565, 1.5195, 2.322403], [1.208313, 0.0, 3.103068], [7.707022, 1.5195, 3.462701], [5.336632, 0.0, 4.300898], [-0.90853, 1.5195, 4.318734], [9.261137, 0.0, 5.210167], [2.773596, 1.5195, 5.185341], [7.724543, 0.0, 1.924973], [1.375193, 1.5195, 1.734255], [3.252093, 0.0, 3.846607], [9.548168, 1.5195, 4.074853], [10.920816, 0.0, 1.201477], [4.648084, 1.5195, 1.113076], [0.05838, 0.0, 4.596423], [6.308166, 1.5195, 4.657663]]}}, {"material": "β-Al₀.₂₅In₀.₂₅Ga₁.₅O₃", "is_an_ordered_model_of_an_alloy": true, "strains_along_the_cell_vectors_in_the_plane_percent": [-1.02, -1.01], "principal_strains_in_the_plane_percent": [-1.02, -1.01], "strain_along_the_growth_percent": 0.82, "mean_bonds_A": {"In–O": 2.133, "Al–O": 1.945, "Ga–O": 2.001, "Ga–O in tetrahedra": 1.843}, "electronic_permittivity_r2scan": 3.7, "share_of_exact_exchange": 0.27, "orbitals_of_the_edges_r2scan": {"valence": {"O 2p": 0.981, "Ga 4p": 0.007, "Ga 3d": 0.005}, "conduction": {"O 2s": 0.305, "O 2p": 0.037, "In 5s": 0.124, "Al 3s": 0.037, "Ga 4s": 0.48, "Ga 4p": 0.015}}, "gap_eV": {"r²SCAN": 2.997, "HSE06": 4.113, "dielectric-dependent hybrid": 5.035, "that hybrid with spin–orbit coupling": 5.036}, "structure_before_relaxing_A": {"symbols": ["O", "O", "O", "O", "O", "O", "O", "O", "O", "O", "O", "O", "In", "Al", "Ga", "Ga", "Ga", "Ga", "Ga", "Ga"], "cell": [[12.254, 0.0, 0.0], [0.0, 3.039, 0.0], [-1.356653, 0.0, 5.714983]], "positions": [[1.872678, 0.0, 0.628648], [7.999678, 1.5195, 0.628648], [5.729324, 0.0, 1.468751], [11.856324, 1.5195, 1.468751], [9.541201, 0.0, 2.497448], [3.414201, 1.5195, 2.497448], [1.356146, 0.0, 3.217535], [7.483146, 1.5195, 3.217535], [5.168023, 0.0, 4.246232], [-0.958977, 1.5195, 4.246232], [9.024669, 0.0, 5.086335], [2.897669, 1.5195, 5.086335], [7.661651, 0.0, 1.794505], [1.534651, 1.5195, 1.794505], [3.235696, 0.0, 3.920478], [9.362696, 1.5195, 3.920478], [10.873026, 0.0, 1.171571], [4.746026, 1.5195, 1.171571], [0.024321, 0.0, 4.543411], [6.151321, 1.5195, 4.543411]]}, "structure_after_relaxing_A": {"symbols": ["O", "O", "O", "O", "O", "O", "O", "O", "O", "O", "O", "O", "In", "Al", "Ga", "Ga", "Ga", "Ga", "Ga", "Ga"], "cell": [[12.254, 0.0, 0.0], [0.0, 3.039, 0.0], [-1.344973, 0.0, 5.726846]], "positions": [[1.863826, -0.0, 0.700384], [8.060545, 1.5195, 0.471579], [5.551472, -0.0, 1.361045], [11.958972, 1.5195, 1.504156], [9.684866, 0.0, 2.599188], [3.313929, 1.5195, 2.453299], [1.331437, -0.0, 3.173533], [7.534432, 1.5195, 3.350351], [5.105568, -0.0, 4.176462], [-0.862609, 1.5195, 4.330888], [9.162024, 0.0, 5.180078], [2.814063, 1.5195, 5.012792], [7.634461, -0.0, 1.816306], [1.510571, 1.5195, 1.824376], [3.195751, -0.0, 3.849309], [9.488, 1.5195, 4.024526], [10.966371, 0.0, 1.237881], [4.564347, 1.5195, 1.074418], [0.121343, 0.0, 4.620053], [6.090899, 1.5195, 4.50784]]}}], "superlattice": {"thicknesses_A": {"β-Al₀.₂₅In₀.₂₅Ga₁.₅O₃": 14.3, "β-Al₀.₇₅In₀.₅Ga₀.₇₅O₃": 14.4}, "atoms_held": [1, 4, 7, 10, 13, 16, 19, 21, 23, 25, 26, 28, 31, 34, 37, 39, 41, 44, 46, 48, 51, 53, 54, 56, 58, 60, 63, 66, 69, 72, 75, 78, 80, 82, 85, 88, 91, 93, 95, 98], "structure_before_relaxing_A": {"symbols": ["O", "O", "O", "O", "O", "O", "O", "O", "O", "O", "O", "O", "O", "O", "O", "O", "O", "O", "O", "O", "O", "O", "O", "O", "O", "O", "O", "O", "O", "O", "In", "In", "In", "Al", "Al", "Al", "Ga", "Ga", "Ga", "Ga", "Ga", "Ga", "Ga", "Ga", "Ga", "Ga", "Ga", "Ga", "Ga", "Ga", "O", "O", "O", "O", "O", "O", "O", "O", "O", "O", "O", "O", "O", "O", "O", "O", "O", "O", "O", "O", "O", "O", "O", "O", "O", "O", "O", "O", "O", "O", "In", "In", "Al", "Al", "In", "In", "In", "Al", "Al", "Al", "Al", "Al", "Ga", "Ga", "Ga", "Ga", "Ga", "Ga", "Ga", "Ga"], "cell": [[12.254, 0.0, 0.0], [0.0, 3.039, 0.0], [5.644795, 0.0, 28.762395]], "positions": [[1.863826, 0.0, 0.700384], [12.772853, 0.0, 6.42723], [11.42788, 0.0, 12.154076], [8.060545, 1.5195, 0.471579], [6.715572, 1.5195, 6.198425], [5.370599, 1.5195, 11.925271], [5.551472, 0.0, 1.361045], [4.206499, 0.0, 7.087891], [2.861526, 0.0, 12.814737], [11.958972, 1.5195, 1.504156], [10.613999, 1.5195, 7.231002], [9.269026, 1.5195, 12.957848], [9.684866, 0.0, 2.599188], [8.339893, 0.0, 8.326034], [6.99492, 0.0, 14.05288], [3.313929, 1.5195, 2.453299], [1.968956, 1.5195, 8.180145], [12.877983, 1.5195, 13.906991], [1.331437, 0.0, 3.173533], [12.240464, 0.0, 8.900379], [7.534432, 1.5195, 3.350351], [6.189459, 1.5195, 9.077197], [5.105568, 0.0, 4.176462], [3.760595, 0.0, 9.903308], [11.391391, 1.5195, 4.330888], [10.046418, 1.5195, 10.057734], [9.162024, 0.0, 5.180078], [7.817051, 0.0, 10.906924], [2.814063, 1.5195, 5.012792], [13.72309, 1.5195, 10.739638], [7.634461, 0.0, 1.816306], [6.289488, 0.0, 7.543152], [4.944515, 0.0, 13.269998], [1.510571, 1.5195, 1.824376], [12.419598, 1.5195, 7.551222], [11.074625, 1.5195, 13.278068], [3.195751, 0.0, 3.849309], [14.104778, 0.0, 9.576155], [9.488, 1.5195, 4.024526], [8.143027, 1.5195, 9.751372], [10.966371, 0.0, 1.237881], [9.621398, 0.0, 6.964727], [8.276425, 0.0, 12.691573], [4.564347, 1.5195, 1.074418], [3.219374, 1.5195, 6.801264], [14.128401, 1.5195, 12.52811], [12.375343, 0.0, 4.620053], [11.03037, 0.0, 10.346899], [6.090899, 1.5195, 4.50784], [4.745926, 1.5195, 10.234686], [9.948338, 0.0, 17.840403], [8.649629, 0.0, 23.618515], [4.150668, 1.5195, 17.789597], [15.105959, 1.5195, 23.567709], [13.871712, 0.0, 18.660053], [12.573003, 0.0, 24.438165], [7.796702, 1.5195, 18.638683], [6.497993, 1.5195, 24.416795], [5.758383, 0.0, 19.830597], [16.713674, 0.0, 25.608709], [11.504778, 1.5195, 19.528574], [10.206069, 1.5195, 25.306686], [10.749235, 0.0, 14.531127], [9.450526, 0.0, 20.309239], [8.151817, 0.0, 26.087351], [4.993944, 1.5195, 14.89076], [15.949235, 1.5195, 20.668872], [14.650526, 1.5195, 26.446984], [14.877554, 0.0, 15.728957], [13.578845, 0.0, 21.507069], [12.280136, 0.0, 27.285181], [8.632392, 1.5195, 15.746793], [7.333683, 1.5195, 21.524905], [6.034974, 1.5195, 27.303017], [6.548059, 0.0, 16.638226], [5.24935, 0.0, 22.416338], [16.204641, 0.0, 28.19445], [12.314518, 1.5195, 16.6134], [11.015809, 1.5195, 22.391512], [9.7171, 1.5195, 28.169624], [15.966756, 0.0, 19.131144], [14.668047, 0.0, 24.909256], [9.617406, 1.5195, 18.940426], [8.318697, 1.5195, 24.718538], [12.793015, 0.0, 15.274666], [11.494306, 0.0, 21.052778], [10.195597, 0.0, 26.83089], [6.83509, 1.5195, 15.502912], [5.536381, 1.5195, 21.281024], [16.491672, 1.5195, 27.059136], [6.909029, 0.0, 18.407648], [5.61032, 0.0, 24.18576], [12.890297, 1.5195, 18.319247], [11.591588, 1.5195, 24.097359], [9.599302, 0.0, 16.024482], [8.300593, 0.0, 21.802594], [7.001884, 0.0, 27.580706], [3.595088, 1.5195, 16.085722], [14.550379, 1.5195, 21.863834], [13.25167, 1.5195, 27.641946]]}, "structure_after_relaxing_A": {"symbols": ["O", "O", "O", "O", "O", "O", "O", "O", "O", "O", "O", "O", "O", "O", "O", "O", "O", "O", "O", "O", "O", "O", "O", "O", "O", "O", "O", "O", "O", "O", "In", "In", "In", "Al", "Al", "Al", "Ga", "Ga", "Ga", "Ga", "Ga", "Ga", "Ga", "Ga", "Ga", "Ga", "Ga", "Ga", "Ga", "Ga", "O", "O", "O", "O", "O", "O", "O", "O", "O", "O", "O", "O", "O", "O", "O", "O", "O", "O", "O", "O", "O", "O", "O", "O", "O", "O", "O", "O", "O", "O", "In", "In", "Al", "Al", "In", "In", "In", "Al", "Al", "Al", "Al", "Al", "Ga", "Ga", "Ga", "Ga", "Ga", "Ga", "Ga", "Ga"], "cell": [[12.254, 0.0, 0.0], [0.0, 3.039, 0.0], [5.644795, 0.0, 28.762395]], "positions": [[1.789171, 0.0, 0.679399], [12.772853, 0.0, 6.42723], [11.395232, 0.0, 12.123253], [8.191948, 1.5195, 0.544067], [6.715572, 1.5195, 6.198425], [5.350971, 1.5195, 11.947197], [5.589729, 0.0, 1.353756], [4.206499, 0.0, 7.087891], [2.904244, 0.0, 12.879631], [11.910968, 1.5195, 1.491688], [10.613999, 1.5195, 7.231002], [9.235241, 1.5195, 12.906938], [9.703645, 0.0, 2.607574], [8.339893, 0.0, 8.326034], [7.023005, 0.0, 14.108826], [3.289404, 1.5195, 2.458968], [1.968956, 1.5195, 8.180145], [12.873069, 1.5195, 13.778894], [1.316845, 0.0, 3.166223], [12.240464, 0.0, 8.900379], [7.537927, 1.5195, 3.367617], [6.189459, 1.5195, 9.077197], [5.101184, 0.0, 4.161538], [3.760595, 0.0, 9.903308], [11.397013, 1.5195, 4.348866], [10.046418, 1.5195, 10.057734], [9.162024, 0.0, 5.180078], [7.792288, 0.0, 10.901235], [2.814063, 1.5195, 5.012792], [13.751562, 1.5195, 10.736173], [7.658151, 0.0, 1.856944], [6.289488, 0.0, 7.543152], [5.002811, 0.0, 13.314984], [1.466432, 1.5195, 1.795672], [12.419598, 1.5195, 7.551222], [11.02802, 1.5195, 13.22152], [3.173848, 0.0, 3.848929], [14.104778, 0.0, 9.576155], [9.510636, 1.5195, 4.022828], [8.143027, 1.5195, 9.751372], [10.930087, 0.0, 1.168295], [9.621398, 0.0, 6.964727], [8.243155, 0.0, 12.696488], [4.575454, 1.5195, 1.140537], [3.219374, 1.5195, 6.801264], [14.201541, 1.5195, 12.496108], [12.375343, 0.0, 4.620053], [11.018018, 0.0, 10.327824], [6.090899, 1.5195, 4.50784], [4.753249, 1.5195, 10.240878], [9.948842, 0.0, 17.842482], [8.649629, 0.0, 23.618515], [4.173972, 1.5195, 17.798715], [15.105959, 1.5195, 23.567709], [13.871712, 0.0, 18.660053], [12.575527, 0.0, 24.419046], [7.796702, 1.5195, 18.638683], [6.49581, 1.5195, 24.421011], [5.758383, 0.0, 19.830597], [16.724692, 0.0, 25.602057], [11.504778, 1.5195, 19.528574], [10.212448, 1.5195, 25.316578], [10.80918, 0.0, 14.570822], [9.450526, 0.0, 20.309239], [8.151385, 0.0, 26.089656], [4.99998, 1.5195, 14.870954], [15.949235, 1.5195, 20.668872], [14.659211, 1.5195, 26.417917], [14.914612, 0.0, 15.754784], [13.578845, 0.0, 21.507069], [12.287524, 0.0, 27.252669], [8.636204, 1.5195, 15.741016], [7.333683, 1.5195, 21.524905], [6.062636, 1.5195, 27.344229], [6.537576, 0.0, 16.654578], [5.24935, 0.0, 22.416338], [16.205517, 0.0, 28.116308], [12.329955, 1.5195, 16.623272], [11.015809, 1.5195, 22.391512], [9.661008, 1.5195, 28.176032], [15.966756, 0.0, 19.131144], [14.658838, 0.0, 24.899186], [9.617406, 1.5195, 18.940426], [8.321214, 1.5195, 24.727996], [12.851773, 0.0, 15.303848], [11.494306, 0.0, 21.052778], [10.192904, 0.0, 26.851751], [6.824189, 1.5195, 15.528763], [5.536381, 1.5195, 21.281024], [16.52449, 1.5195, 27.003961], [6.908371, 0.0, 18.419781], [5.61032, 0.0, 24.18576], [12.892888, 1.5195, 18.328429], [11.591588, 1.5195, 24.097359], [9.615438, 0.0, 16.026396], [8.300593, 0.0, 21.802594], [7.044437, 0.0, 27.622326], [3.631361, 1.5195, 16.090704], [14.550379, 1.5195, 21.863834], [13.259322, 1.5195, 27.611938]]}}, "run_times": ["r²SCAN relaxation of a strained layer in the DFT code, 2 runs (20 atoms): 53 to 63 s each on 16 vCPUs (Intel Xeon).", "r²SCAN bands and permittivity of a strained layer in the DFT code, 2 runs (20 atoms): 69 to 110 s each on 16 vCPUs (AMD EPYC).", "r²SCAN, HSE06, dielectric-dependent hybrid and spin–orbit levels of a strained layer in the DFT code, 2 runs (20 atoms): 104 to 191 s each on 16 vCPUs (AMD EPYC, Intel Xeon).", "r²SCAN relaxation of the superlattice (100 atoms): 73 s on 16 vCPUs (AMD EPYC)."]}